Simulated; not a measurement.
{"step": "SiHCl3* → SiCl3* + H*", "covered_by": "CH2CHCH2*, 6 in the cell, or 3.8 a nm²", "face": "PtSi(011)", "about": "Part of a network of reactions for the thermal atomic layer deposition of PtSi on itself. The slab was cut from the crystal at rev-vdW-DF2's lattice (a = 5.657, b = 3.626, c = 5.967 Å), and is 8.2 Å thick, with its lowest 50% of atoms held and Si outermost. In rev-vdW-DF2 it had the lowest surface energy of 37 endings of 9 low-index faces that aren't polar, each in its smallest cell, at chemical potentials midway between those of the film's equilibria with its two neighbouring solids. In rev-vdW-DF2's tests of this slab with Cl, CO and an adatom, a finer k-mesh than the energies' moved an energy of adsorption by up to 0.02 eV (1.4%), and more held layers by 0.11 eV (9.7%), where the percentages are of those energies' mean size.", "method": "Plane-wave PAW DFT in our DFT code. rev-vdW-DF2 made the structures and vibrations, from starts that learned potentials proposed, and r²SCAN+rVV10, optB88-vdW and RPBE are single points on those structures. optB88-vdW is close kin to rev-vdW-DF2, so their agreement shows little. RPBE has no dispersion, so it binds large fragments too weakly, to the slab and to each other. A star marks what is adsorbed. Energies are electronic, with no zero-point energy unless they say so. PET-MAD ran with D3 dispersion. The slab is Pt48Si48, with its lowest 48 atoms held, in a cell of 1.58 nm² by 27.5 Å, with a dipole correction. Its k-mesh is 2×2 shifted for structures and 2×2 shifted for energies, which are extrapolated from a Gaussian smearing of 0.2 eV. Each energy had a search for lower electronic states. rev-vdW-DF2's also tested for a magnet, and the other methods have spin only where it found one. In a bond or a structure the slab's atoms are marked (s) and the layer's (l), and z is from the slab's highest atom under the layer alone. Atoms count as bonded within 1.22 times the sum of their covalent radii plus 0.1 Å, and hollows of different stacking aren't told apart. Wavenumbers are with the slab held still, so by the reduced mass the stretch of a bond to one of its atoms is too low, by up to about half where that atom is much the lighter. The layer is held still too, so the stretch of a heavy atom's bond to one of its light atoms can be several times too low. The layer's copies are spectators, and whatever the equation names is added to them. Every structure has that same count, which stay whole on the slab but are arranged anew, and its energy is taken against the layer alone, as its own search arranged it, which needn't be the lowest way. What is added can squeeze the spectators into the rest of a small cell, which can cost more than on a wide face at this coverage. Only a metal atom that is added, bare or in a complex, may bond to spectators, and not if one of its ligands is their like. Any other bond to one counts as another species, and so as another step. Whether such a layer would form, or last at a process's temperature, isn't tested here. Each reactant and product is at its lowest found, in a cell of its own with the whole layer. But SiHCl3* was sought by landing the free molecule, so a lower form may lie behind a barrier. A path may pass through such a form, and the values still count from the given one.", "the_layer_alone_in_rev-vdW-DF2": {"copies_by_their_bonds": {"C to 1 Si": 4, "C to 1 Pt; C to 1 Si (×2)": 2}}, "search": "The learned potential PET-MAD began 18 scans and 40 guesses with the bonds half made, tried tops in 96 further arrangements of the spectators, and refined the lowest. A further search put DFT's top on the clean face among the spectators. DFT tried only the lowest few paths, and a lower one may exist. Moves between sites, of the spectators too, are taken to be faster than the step.", "known_errors": ["Against 15 barriers of small molecules on Ru, Rh, Ir and NiAl, derived from measurements (three are those of functionals that match molecular beams, one of them RPBE), the mean absolute error was 0.41 eV (46% of the mean size) in rev-vdW-DF2, 0.50 (55%) in r²SCAN+rVV10, 0.35 (39%) in optB88-vdW and 0.16 (18%) in RPBE. On average rev-vdW-DF2 put the 7 from the gas 0.56 eV (77%) too low, the 5 splittings on the surface 0.29 eV (31%) too low and the 3 recombinations 0.28 eV (22%) too high. In rev-vdW-DF2, 29 differences between them of over 0.2 eV (0.87 on average) were 58% off, and 86% had the right sign. So rev-vdW-DF2 missed our pass mark (0.2 eV and 25%, with differences under 50% off and 85% right in sign). RPBE met it. Trends between faces are barely tested. No measured case had a halogen, a precursor or a large ligand, or was on Mo or a silicide.", "That check is of clean faces. Among spectators only two values were checked, water's binding among O on Ru and CO's barrier to burning among O on Rh (with 0.44 of a layer, against the measured 0.5), and the mean absolute error was 0.18 eV (20% of the mean size) in rev-vdW-DF2, 0.33 (37%) in r²SCAN+rVV10, 0.18 (21%) in optB88-vdW and 0.27 (30%) in RPBE. These are too few for a pass.", "A lower arrangement may exist. A fragment that is no step's reactant has seldom had such a start.", "Of 161 random states and tops on covered faces, a search twice as long from another seed found one lower by over 0.1 eV for 29 (18%), by 1.12 eV at most, and only a higher one for 25. It found one for 1 of the 2 that had none.", "In 14 random cases with no spin in the narrower cells, VASP's r²SCAN+rVV10 gave the saddles' heights over their two ends within 0.008 eV of this program's on average (1.0% of their mean size), and 0.04 eV at worst."], "outcome": "The top is a saddle that was converged on DFT's forces, with a negative curvature along its mode. DFT relaxations from its two sides gave the structures before and after it. Those could stop at 0.05 eV/Å, so either may be a shelf and no true minimum.", "top_above_the_reactants_eV": {"covered": {"rev-vdW-DF2": 0.98, "r²SCAN+rVV10": 1.09, "optB88-vdW": 0.9, "RPBE": 1.33, "range": "0.43 eV, 40% of their mean size (0.19 eV without RPBE)"}, "clean": {"rev-vdW-DF2": 0.31, "r²SCAN+rVV10": 0.29, "optB88-vdW": 0.38, "RPBE": 0.34}}, "top_above_the_free_molecule_eV": {"covered": {"rev-vdW-DF2": 0.54, "r²SCAN+rVV10": 0.62, "optB88-vdW": 0.3, "RPBE": 1.63, "range": "1.33 eV, 172% of their mean size (0.32 eV without RPBE)", "signs": "agree"}, "clean": {"rev-vdW-DF2": -0.07, "r²SCAN+rVV10": -0.12, "optB88-vdW": -0.11, "RPBE": 0.57}}, "rise_of_the_top_from_the_clean_face_eV": {"rev-vdW-DF2": 0.61, "r²SCAN+rVV10": 0.75, "optB88-vdW": 0.41, "RPBE": 1.06, "range": "0.65 eV, 92% of their mean size (0.34 eV without RPBE)", "signs": "agree"}, "rates": {"about": "By transition-state theory, at kT/h over the highest in free energy of the top and the two sides, with no tunnelling, diffusion or count of equivalent paths. Where two fragments meet, a constant is per site, and is to be multiplied by both coverages. The adsorbate's atoms vibrate harmonically on a rigid slab, with imaginary modes and those under 50 cm⁻¹ raised to that, which understates the entropy of what is loosely bound. They leave out the layer's own vibrations and the entropy of its arrangements. The products apart have no energy here, so no rise to them is counted.", "°C": [200, 300, 400], "forward": {"rev-vdW-DF2_zero_point_change_to_the_top_eV": -0.11, "rev-vdW-DF2_prefactor_over_the_top_at_300_°C_per_s": "6.7e+11", "log10_rate_constant_per_s": {"rev-vdW-DF2": [2.5, 4.2, 5.4], "r²SCAN+rVV10": [1.3, 3.2, 4.5], "optB88-vdW": [3.4, 4.9, 6.0], "RPBE": [-1.2, 1.1, 2.8], "range": [4.6, 3.8, 3.2], "range_without_RPBE": [2.1, 1.7, 1.5]}}, "from_the_gas": {"about": "Of an ideal gas that is trapped at every collision, and then either leaves or takes this step, on 15 sites a nm². It assumes a free way to where the path begins, which may be a ready hole in the layer, so the real chance may be orders of magnitude lower.", "collisions_per_site_and_s_at_10_Pa": [6900.0, 6300.0, 5800.0], "log10_chance_per_collision_if_the_way_in_is_free": {"rev-vdW-DF2": [-9.5, -8.5, -7.7], "r²SCAN+rVV10": [-10.4, -9.2, -8.3], "optB88-vdW": [-7.0, -6.3, -5.9], "RPBE": [-21.1, -18.0, -15.8], "range": [14.1, 11.7, 9.9], "range_without_RPBE": [3.4, 2.9, 2.4]}}}, "in_rev-vdW-DF2": {"apart": {"SiHCl3*": "it lies clear of the slab", "H*": "H to 1 Si"}, "along_the_path": {"before": {"eV_against_the_top_on_the_structures_mesh": -0.48, "parting_Si2–H3_Å": 1.48, "bonded": "it lies clear of the slab"}, "top": {"eV_against_the_top_on_the_structures_mesh": 0.0, "parting_Si2–H3_Å": 1.65, "bonded": "Si to 1 Si"}, "after": {"eV_against_the_top_on_the_structures_mesh": -0.82, "parting_Si2–H3_Å": 3.03, "bonded": "Si to 1 Si; H to 1 Pt"}}, "at_the_top": {"bonds_to_the_slab_Å": {"Si2–Si(s)": [2.53]}, "own_bonds_Å": {"Cl1–Si2": 2.13, "Si2–H3": 1.65, "Si2–Cl4": 2.13, "Si2–Cl5": 2.09}, "bader_charge_e": -0.35, "bader_charges_e": {"Cl1": -0.72, "Si2": 2.25, "H3": -0.41, "Cl4": -0.72, "Cl5": -0.75}, "work_function_eV": {"the_layer_alone": 4.15, "with_it": 4.82}, "wavenumbers_cm-1": "115i 43 61 70 87 103 158 181 225 377 423 465 581 646 1051", "to_the_nearest_spectators_Å": ["Si2–H(l) 2.64", "Cl1–H(l) 2.67", "Cl5–H(l) 2.70"], "structure_Å": "Cl1 0.00 0.00 3.36; Si2 -1.19 1.41 2.30; H3 -0.96 2.49 1.08; Cl4 -1.03 2.97 3.74; Cl5 -3.20 0.86 2.52; Si(s) -0.69 0.37 0.04; H(l) 1.41 1.83 2.07; H(l) -0.73 -2.17 1.99; H(l) -5.89 0.68 2.34"}}, "notes": ["The two faces' tops are bound in unlike ways, so their difference includes a change of path.", "In RPBE the reactant lies above the free molecule at this structure, so barriers and rates from that state mean little there."], "run_times": ["a search for a fragment's layers with the learned potential PET-MAD (208 atoms): 12,442 s on 16 vCPUs (AMD EPYC).", "anneals by molecular dynamics, and relaxations with a learned potential, and not DFT (144 atoms): 141 s on one shared H100.", "relaxations with a learned potential, and not DFT (144 atoms): 2 s on one shared H100.", "rev-vdW-DF2 relaxation of a slab in our DFT code, 4 runs (144 atoms): 504 to 776 s each on 16 vCPUs (AMD EPYC).", "rev-vdW-DF2 single point on a slab in our DFT code, with a search for lower electronic states, 3 runs (144 to 149 atoms): 88 to 583 s each on 16 vCPUs (AMD EPYC, Intel Xeon).", "a search for a fragment's poses with the learned potential PET-MAD (101 atoms): 455 s on 16 vCPUs (AMD EPYC).", "a search for a step's saddles with the learned potential PET-MAD, 3 runs (101 to 149 atoms): 2,161 to 3,346 s each on 16 vCPUs (AMD EPYC, Intel Xeon).", "a search for a fragment's poses among spectators with the learned potential PET-MAD (149 atoms): 964 s on 16 vCPUs (Intel Xeon).", "rev-vdW-DF2 search for a saddle and its ends in our DFT code, with the learned potential PET-MAD choosing the steps, 3 runs (149 atoms): 1,924 to 2,342 s each on 16 vCPUs (Intel Xeon).", "r²SCAN+rVV10 single point on a slab in our DFT code, with a search for lower electronic states, 2 runs (144 to 149 atoms): 264 to 322 s each on 16 vCPUs (AMD EPYC, Intel Xeon).", "optB88-vdW single point on a slab in our DFT code, with a search for lower electronic states, 2 runs (144 to 149 atoms): 92 to 203 s each on 16 vCPUs (AMD EPYC, Intel Xeon).", "RPBE single point on a slab in our DFT code, with a search for lower electronic states, 2 runs (144 to 149 atoms): 58 to 64 s each on 16 vCPUs (AMD EPYC, Intel Xeon).", "rev-vdW-DF2 force constants of an adsorbate by finite differences in our DFT code (149 atoms): 725 s on 16 vCPUs (AMD EPYC)."]}